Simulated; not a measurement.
{"formula": "Sc6In5Sn", "space_group": "Immm", "property": "relaxed structure and formation energy", "method": {"name": "r²SCAN", "program": "dft", "known_error": "On alloys and other crystals with few anions or none in our tests, it missed measured formation enthalpies by 0.05 eV per atom and volumes by 1.5% on average. Its competing phases and elements may have used any of our builds. Put on one zero, their energies agreed within 0.13 meV per atom in nine of ten, but about one magnetic run in fifty ended in another state."}, "notes": ["A learned potential took the relaxation's first steps, and DFT finished it. No distortion of lower symmetry was looked for, except any that an order of spins or orbitals brings, so the crystal may be unstable against one.", "The values with spin–orbit coupling rest on a further run, with no atom moved and the spins started along c. All the others leave it out.", "The hull is built from a list of measured and predicted phases of these elements, in the same method. Most of those were relaxed by a learned potential and then loosely by DFT, which in a few left the potential's cell as it was.", "In our tests the cohesive energies of 22 transition metals missed by 0.4 eV per atom on average, and a compound carries its elements' errors in proportion.", "The states at the Fermi level are averaged over about 0.1 eV.", "A label such as Sc1 counts that element's sites, in the structure's order.", "The formation energy is relative to hcp Sc (ferromagnetic in r²SCAN, unlike the real metal; the moments lower that metal by about 40 meV per Sc atom), tetragonal In and grey Sn.", "Our list of phases has no other structure of this formula, so none was compared.", "r²SCAN puts grey tin, the reference for Sn, about 0.1 eV per atom too far below white tin, the metal (against the real difference in Mehl et al., arXiv:2010.07168). So a metal's formation energy can be about 0.1 eV too high for each Sn atom, as our fit to measured intermetallics also finds, with a wide scatter. That changes its energy above the hull only where elemental Sn is a competing phase.", "r²SCAN can give a metal moments that are too large, or that the real one lacks, and can choose the wrong order."], "caution": "Some of these results are doubtful; see the notes after them.", "structure": {"cell": {"a": 4.513, "b": 8.752, "c": 13.543}, "sites": [["Sc", "4g", 0, 0.2535, 0], ["Sc", "8l", 0, 0.248, 0.3338], ["In", "2b", 0, 0.5, 0.5], ["In", "4i", 0, 0, 0.1647], ["In", "4j", 0.5, 0, 0.3279], ["Sn", "2c", 0.5, 0.5, 0]], "relaxed_in": "r²SCAN", "before_relaxation": {"source": "a calculated one from the Alexandria database", "space_group": "Immm", "cell": {"a": 4.546, "b": 8.707, "c": 13.632}, "sites": [["Sc", "4g", 0, 0.2539, 0], ["Sc", "8l", 0, 0.248, 0.3338], ["In", "2b", 0, 0.5, 0.5], ["In", "4i", 0, 0, 0.1648], ["In", "4j", 0.5, 0, 0.3282], ["Sn", "2c", 0.5, 0.5, 0]]}}, "values": {"formation_energy_eV_per_atom": -0.567, "energy_above_hull_meV_per_atom": 18, "cohesive_energy_eV_per_atom": 3.85, "band_gap_eV": 0.0, "states_at_fermi_level_per_eV_per_atom": 0.56, "unenhanced_sommerfeld_coefficient_mJ_per_K2_per_mol_of_atoms": 1.31, "density_g_per_cm3": 5.98, "volume_Å3_per_atom": 22.29, "magnetic_order": "antiferromagnetic", "kind_of_order_is_decided_in_this_method": false, "net_moment_μB_per_formula_unit": 0.0, "formation_energy_with_spin_orbit_eV_per_atom": -0.571, "band_gap_with_spin_orbit_eV": 0.0, "states_at_fermi_level_with_spin_orbit_per_eV_per_atom": 0.56, "dimensions_of_bonding": 3, "is_polar": false, "nearest_neighbours_Å": {"Sc–In": 3.11, "Sc–Sn": 3.12}, "neighbours": {"Sc1": "2 Sn at 3.12 Å, 6 In (2 at 3.15, 2 at 3.16 and 2 at 3.18 Å) and 4 Sc at 3.19 Å [cuboctahedron]", "Sc2": "7 In at 3.11 to 3.16 Å, 1 Sn at 3.13 Å and 4 Sc (2 at 3.19 and 2 at 3.20 Å) [cuboctahedron]", "In1": "8 Sc (4 at 3.15 and 4 at 3.16 Å) and 4 In at 3.17 Å [cuboctahedron]", "In2": "8 Sc (4 at 3.15 and 4 at 3.16 Å) and 4 In (2 at 3.16 and 2 at 3.17 Å) [cuboctahedron]", "In3": "8 Sc (2 at 3.11, 4 at 3.13 and 2 at 3.18 Å), 2 In at 3.16 Å and 2 Sn at 3.24 Å [cuboctahedron]", "Sn": "8 Sc (4 at 3.12 and 4 at 3.13 Å) and 4 In at 3.24 Å [cuboctahedron]"}, "lowest_mixture_of_other_formulas": [{"formula": "ScIn", "space_group": "P4/mmm", "share_of_atoms": 0.611, "formation_energy_eV_per_atom": -0.556, "structure_is_from": "the Materials Project"}, {"formula": "Sc5Sn3", "space_group": "P6_3/mcm", "share_of_atoms": 0.222, "formation_energy_eV_per_atom": -0.753, "structure_is_from": "the Materials Project"}, {"formula": "ScIn2", "space_group": "Cmmm", "share_of_atoms": 0.167, "formation_energy_eV_per_atom": -0.467, "structure_is_from": "the Materials Project"}], "energy_above_that_mixture_meV_per_atom": 18}, "notes_on_the_results": {"notes": ["The relaxed crystal is itself among the listed phases, one from Alexandria.", "The magnetic order is undecided, since the lowest states are too close to rank with confidence."]}, "run_times": {"relaxation_and_ground_state": ["The learned potential PET-MAD, first guess at the structure, which DFT may not use (12 atoms): 9 s on 4 vCPUs (AMD EPYC).", "r²SCAN single point, 9 runs (12 atoms): from 14 s (135 k-points, light settings) to 38 s (135 k-points, spin-polarised, light settings) on 4 vCPUs (AMD EPYC), summing to 3.9 min.", "r²SCAN single point, 25 runs (spin-polarised): from 10 s (12 atoms, 135 k-points, light settings) to 53 s (24 atoms, 200 k-points) on 16 vCPUs (AMD EPYC), summing to 9.8 min.", "r²SCAN relaxation, 6 runs (spin-polarised): from 18 s (12 atoms, 135 k-points, 5 steps) to 99 s (24 atoms, 200 k-points, 4 steps) on 16 vCPUs (AMD EPYC), summing to 5.3 min.", "r²SCAN single point (12 atoms, 135 k-points, spin-polarised, light settings): 2.5 min on 4 vCPUs (AMD EPYC).", "r²SCAN single point with band energies (24 atoms, 200 k-points, bands at 114 k-points, spin-polarised): 1.8 min on 16 vCPUs (AMD EPYC).", "r²SCAN single point with density of states (24 atoms, 48 k-points, 384-point k-mesh for the density of states, spin-polarised): 46 s on 16 vCPUs (AMD EPYC).", "r²SCAN+SOC single point with density of states (24 atoms, 48 k-points, 384-point k-mesh for the density of states): 2.5 min on 16 vCPUs (AMD EPYC).", "Together these used 5.8 vCPU-hours."]}}